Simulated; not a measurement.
{"formula": "Zn3InGaO6", "space_group": "Cm", "property": "Bader charges", "method": {"name": "r²SCAN, with Bader's analysis of the density", "program": "our DFT code", "known_error": "In our tests on over 100 crystals, our DFT code's and VASP's mean charges of an element differed by 0.01 e in the median, and by about 0.3 e at most, in perchlorates, where our DFT code's match a calculation with all the electrons."}, "notes": ["Sites are numbered by element in the order of the structure's list, and are given only where an element's atoms differ by 0.05 e or more.", "A Bader charge is not an oxidation state: in a salt it's usually smaller, and in an alloy it also counts how the atoms share the space.", "Our own script averages the atoms' charges, and gives any maximum of the density on a bond between two like atoms of a non-metal or metalloid to those atoms.", "The remaining notes are on the crystal's structure and ground state.", "The gap of an oxide of Zn, Cd, In or tetravalent Sn in r²SCAN is often half the real one."], "structure": {"cell": {"a": 27.829, "b": 3.276, "c": 11.397, "beta": 94.04}, "sites": [["Zn", "2a", 0, 0, 0], ["Zn", "2a", 0, 0, 0.4922], ["Zn", "2a", 0.0903, 0, 0.3397], ["Zn", "2a", 0.1863, 0, 0.0253], ["Zn", "2a", 0.1886, 0, 0.5268], ["Zn", "2a", 0.278, 0, 0.3732], ["Zn", "2a", 0.2821, 0, 0.876], ["Zn", "2a", 0.4981, 0, 0.2429], ["Zn", "2a", 0.4999, 0, 0.7431], ["Zn", "2a", 0.5948, 0, 0.0961], ["Zn", "2a", 0.7778, 0, 0.1225], ["Zn", "2a", 0.7828, 0, 0.6214], ["In", "2a", 0.3889, 0, 0.0594], ["In", "2a", 0.3903, 0, 0.5582], ["In", "2a", 0.8884, 0, 0.3086], ["In", "2a", 0.8918, 0, 0.8096], ["Ga", "2a", 0.0911, 0, 0.8452], ["Ga", "2a", 0.5942, 0, 0.5933], ["Ga", "2a", 0.6843, 0, 0.2747], ["Ga", "2a", 0.6901, 0, 0.7721], ["O", "2a", 0.0188, 0, 0.33], ["O", "2a", 0.0225, 0, 0.8318], ["O", "2a", 0.1011, 0, 0.518], ["O", "2a", 0.1054, 0, 0.0022], ["O", "2a", 0.1743, 0, 0.8415], ["O", "2a", 0.1824, 0, 0.3565], ["O", "2a", 0.2593, 0, 0.0319], ["O", "2a", 0.2604, 0, 0.5415], ["O", "2a", 0.3497, 0, 0.3873], ["O", "2a", 0.3517, 0, 0.8828], ["O", "2a", 0.4273, 0, 0.2324], ["O", "2a", 0.4305, 0, 0.7316], ["O", "2a", 0.5213, 0, 0.0829], ["O", "2a", 0.5242, 0, 0.5825], ["O", "2a", 0.5997, 0, 0.7631], ["O", "2a", 0.6104, 0, 0.2673], ["O", "2a", 0.6706, 0, 0.6137], ["O", "2a", 0.6782, 0, 0.1121], ["O", "2a", 0.7565, 0, 0.286], ["O", "2a", 0.7576, 0, 0.7851], ["O", "2a", 0.8495, 0, 0.1346], ["O", "2a", 0.8525, 0, 0.6379], ["O", "2a", 0.9291, 0, 0.9828], ["O", "2a", 0.9295, 0, 0.4825]], "relaxed_in": "r²SCAN", "starting_structure": "a calculated one from the Open Quantum Materials Database"}, "values": {"mean_charges_e": {"Zn": 1.31, "In": 1.95, "Ga": 1.95, "O": -1.3}, "charges_of_unlike_sites_e": {"O1": -1.29, "O2": -1.31, "O3": -1.32, "O4": -1.31, "O5": -1.32, "O6": -1.33, "O7": -1.29, "O8": -1.29, "O9": -1.3, "O10": -1.3, "O11": -1.3, "O12": -1.3, "O13": -1.28, "O14": -1.3, "O15": -1.34, "O16": -1.3, "O17": -1.31, "O18": -1.32, "O19": -1.3, "O20": -1.3, "O21": -1.3, "O22": -1.3, "O23": -1.3, "O24": -1.3}, "mean_basin_volumes_Å3": {"Zn": 10.4, "In": 11.7, "Ga": 8.1, "O": 13.1}}, "ground_state": {"method": "r²SCAN", "program": "our DFT code", "energy_above_hull_meV_per_atom": 16, "magnetic_order": "none"}, "run_times": {"this_property": ["Our DFT code, r²SCAN single point with Bader charges (44 atoms, 96 k-points): 65 s on 16 vCPUs (AMD EPYC)."]}}